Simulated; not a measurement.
{"material": "amorphous SiO₂/largely crystalline HfO₂ with an oxide layer of 50% P and 50% Tc", "family": "dipole layers between amorphous silica and largely crystalline hafnia", "design": {"dopant": "P", "codopant": "Tc", "share": 50}, "added_cations_1e14_per_cm2": {"P": 3.63, "Tc": 3.63}, "method": "Learned potentials made this structure. NEP89 quenched the two films, and PET-MAD relaxed them, and then, with every mass set to 25 u, melted the middle of the stack at 5000 K, held it at 3200 K for 4.5 ps, cooled it to 1400 K in 9 ps and then to 100 K, and relaxed it. r²SCAN at 500 eV (PAW, Γ point, dipole correction) then relaxed it for up to 12 steps, towards 0.12 eV/Å. Atoms tagged 0 stayed where the potentials put them, and those tagged 2 moved as one body. The undoped stacks' and crystalline oxides' values were calculated beforehand in the DFT code, with the same PAW files. A threshold shift is the vacuum step of a blank, which is the same stack with a layer of HfO₂, less this stack's. In trials with P alone, no chain of bonds joined the silica to the hafnia in 3 of 16 cells. The shift of such a cell is that of two separate faces with the oxide between them, and not of a bonded gate stack. In trials with Tc alone, no chain of bonds joined the silica to the hafnia in 8 of 11 cells. The shift of such a cell is that of two separate faces with the oxide between them, and not of a bonded gate stack.", "check_against_measurements": "This method missed its check: for six elements, differences between mean shifts were 0.32 V off, where 0.25 was allowed and predicting no change gives 0.44. That supports a large change's direction, and not its size. The other quantities are unchecked. No measured shift was compared for P. No measured shift was compared for Tc.", "limits": "There is no silicon channel, gate metal or fixed charge, and the layer was put at the interface by hand. The potentials have no explicit long-range electrostatics. PET-MAD's energies favour large dipoles more than r²SCAN's do, so it probably exaggerates differences between layers. The slab's free faces can set its gap. The melt's height is fixed by an assumed volume for each oxide, which the added thickness mostly repeats.", "note": "This is one small glass. Its step scatters from glass to glass by 0.6 to 1.2 V, depending on the layer, so only the mean of many is a prediction. A state's shares are as the DFT code divides it among the atoms, and another division would give other shares.", "zero_of_the_shifts": "The blank only adds HfO₂ to HfO₂, which should shift nothing, yet its vacuum step lies 0.26 ± 0.05 V from that of the stack with no layer, for an unknown cause. So the zero of these shifts is unsure by about that much, and those from the blank were mostly more negative than the measured ones.", "left_out_of_the_mean_because": "the gap was under 0.2 eV", "r2SCAN": {"vacuum_step_hafnia_less_silica_eV": -0.899, "slab_gap_eV": 0.073, "highest_filled_state_shares": {"Si": 0.0, "O": 0.95, "Hf": 0.05, "Tc": 0.01, "P": 0.0}, "lowest_empty_state_shares": {"Si": 0.0, "O": 0.44, "Hf": 0.05, "Tc": 0.51, "P": 0.0}, "threshold_shift_V": -0.575, "largest_force_left_eV_per_angstrom": 0.117, "dopants": {"P": {"effective_coordination_number": 3.84, "oxygen_bond_angstrom": 1.531, "share_of_its_oxygens_on_Si": 0.0, "share_of_its_oxygens_on_Hf": 0.57}, "Tc": {"effective_coordination_number": 4.03, "oxygen_bond_angstrom": 1.729, "share_of_its_oxygens_on_Si": 0.0, "share_of_its_oxygens_on_Hf": 0.47}}, "Si_O_Si_bridges": 48, "oxygens_on_one_Si": 0, "O_O_bonds": 0}, "structure_from_the_learned_potentials": {"cell_angstrom": [10.5, 10.5, 31.0], "elements": "Si Si O O O O O Si O O Si O O O Si O O O Si O O Si Si O O O O Si O O O O Si O Si O Si O Si O O O O O Si O Si Si Si O O Si Si O O O O O O Si O O O O O Si O Si Si O Si O O O O Hf O Hf Hf Hf O O O O O O Hf Hf Hf O O O Hf Hf Hf O O O O O Hf O O O O Hf Hf O O Hf O Hf O O O Hf Hf O O O Hf Hf O O Hf O Hf Hf O Hf O Hf O O O O O O O O O O O O O Tc O O Tc O P O O P O O O O O Tc O O O O O O P P O O O O O O O Tc", "tags": "00011101010000001100100100011011000111101101111110000000010110110001011022212212211211211212211211212222111122221212121212111122212211111111222211111111111111111111111111111111", "positions_angstrom": [[7.484, 8.54, 5.981], [7.099, 0.85, 5.969], [1.597, 6.34, 5.638], [5.469, 0.427, 11.647], [0.97, 6.226, 14.679], [7.266, 7.985, 16.079], [4.735, 9.194, 8.647], [1.872, 8.946, 11.42], [6.748, 2.186, 5.103], [0.324, 0.875, 10.805], [2.865, 2.581, 6.106], [6.34, 3.605, 7.213], [8.898, 7.745, 6.027], [1.711, 3.65, 5.669], [1.023, 4.974, 6.28], [5.766, 0.5, 6.869], [2.868, 4.951, 12.105], [8.053, 4.825, 11.712], [5.43, 6.338, 5.744], [4.28, 2.982, 5.466], [7.047, 2.429, 10.903], [6.027, 9.98, 8.119], [9.657, 0.68, 7.799], [9.87, 3.121, 11.18], [5.428, 6.012, 7.359], [2.886, 7.628, 7.595], [1.308, 4.886, 7.882], [3.956, 3.844, 11.617], [1.645, 6.201, 10.088], [9.919, 5.189, 6.088], [6.651, 0.342, 9.317], [0.214, 5.496, 12.134], [6.574, 5.019, 7.996], [10.076, 2.051, 8.594], [5.82, 3.424, 5.672], [1.629, 2.954, 9.889], [6.865, 0.81, 10.845], [3.658, 2.326, 12.205], [1.712, 6.039, 11.718], [6.456, 7.503, 5.315], [3.572, 1.134, 9.907], [9.792, 5.165, 9.708], [7.07, 8.876, 7.529], [2.086, 7.543, 12.235], [6.784, 4.04, 11.034], [6.57, 4.728, 9.573], [9.603, 4.705, 11.25], [3.872, 0.847, 11.499], [9.752, 10.181, 10.611], [3.097, 2.569, 7.705], [2.08, 8.963, 5.509], [1.762, 10.338, 6.34], [2.645, 7.499, 5.991], [8.332, 1.097, 6.989], [2.472, 10.2, 7.783], [7.482, 9.965, 5.169], [10.321, 6.966, 8.039], [2.464, 8.759, 9.935], [4.007, 6.961, 5.301], [0.563, 5.84, 8.961], [2.812, 10.188, 12.018], [2.395, 1.121, 5.585], [9.512, 10.047, 8.988], [3.993, 3.716, 9.98], [0.201, 0.15, 6.669], [9.241, 6.435, 6.918], [7.943, 5.784, 7.609], [0.193, 2.294, 10.083], [3.154, 8.936, 8.517], [0.199, 9.028, 11.301], [3.08, 2.569, 9.294], [5.884, 4.93, 5.017], [5.639, 4.164, 23.967], [5.641, 7.664, 23.96], [8.166, 0.67, 24.161], [2.44, 8.191, 21.263], [8.163, 7.669, 24.158], [4.382, 0.664, 25.544], [5.569, 0.542, 21.833], [9.632, 4.166, 25.556], [2.912, 7.661, 24.151], [6.905, 5.988, 22.287], [1.922, 1.59, 19.151], [0.392, 0.677, 23.963], [3.979, 9.732, 21.482], [1.846, 6.815, 19.745], [4.384, 4.162, 25.55], [7.829, 7.792, 18.373], [8.944, 4.2, 19.039], [5.672, 2.416, 25.924], [8.881, 3.913, 21.13], [0.388, 4.164, 23.973], [9.632, 7.667, 25.545], [0.127, 3.052, 21.844], [2.896, 5.256, 20.771], [3.233, 2.41, 25.979], [1.659, 9.605, 22.374], [10.259, 2.582, 18.773], [0.424, 9.419, 25.907], [0.297, 0.439, 17.079], [1.8, 9.415, 24.44], [0.39, 7.663, 23.962], [2.916, 0.667, 24.154], [3.233, 9.412, 25.965], [2.046, 6.202, 22.259], [2.363, 0.714, 21.135], [6.767, 4.116, 21.594], [6.918, 3.768, 19.576], [8.482, 5.922, 25.978], [9.636, 0.668, 25.548], [5.643, 0.674, 23.965], [1.796, 2.414, 24.453], [0.757, 9.697, 14.622], [5.672, 9.415, 25.912], [4.808, 4.317, 20.864], [7.048, 5.917, 24.45], [0.443, 6.965, 18.305], [8.164, 4.167, 24.17], [6.911, 4.857, 15.5], [3.234, 5.917, 25.976], [5.932, 7.657, 21.723], [7.051, 9.419, 24.448], [1.968, 2.304, 22.355], [3.108, 3.967, 18.934], [10.452, 0.292, 19.165], [6.702, 2.278, 22.285], [4.381, 7.662, 25.54], [1.796, 5.911, 24.452], [8.485, 9.418, 25.976], [5.016, 3.037, 19.186], [0.423, 5.919, 25.924], [7.048, 2.418, 24.455], [4.26, 1.661, 20.581], [2.325, 6.183, 17.12], [1.184, 4.1, 20.638], [1.585, 9.65, 19.897], [6.618, 0.17, 20.206], [1.756, 2.928, 16.737], [6.666, 9.402, 22.37], [8.495, 0.891, 18.836], [8.484, 2.417, 25.983], [5.672, 5.916, 25.916], [0.424, 2.414, 25.927], [2.913, 4.163, 24.167], [9.157, 7.142, 14.111], [1.41, 9.964, 16.143], [9.785, 6.82, 16.504], [5.282, 4.048, 17.321], [3.546, 7.208, 16.473], [6.684, 6.099, 17.722], [8.238, 3.893, 15.599], [3.216, 8.145, 15.116], [8.455, 3.842, 17.105], [5.975, 5.235, 16.715], [9.377, 4.832, 14.978], [6.508, 8.137, 13.417], [0.099, 1.217, 20.974], [8.272, 0.025, 11.282], [6.998, 9.644, 17.96], [7.781, 8.335, 14.482], [1.547, 8.498, 17.144], [9.121, 6.215, 19.048], [6.068, 1.511, 18.225], [9.721, 8.701, 18.701], [4.905, 6.071, 15.911], [6.908, 7.741, 20.03], [10.078, 6.261, 15.103], [7.032, 0.442, 18.765], [8.338, 9.903, 14.408], [4.158, 7.045, 21.023], [2.853, 0.305, 16.033], [4.258, 8.118, 17.687], [8.094, 2.677, 14.824], [5.478, 4.3, 11.97], [0.471, 4.809, 18.24], [1.472, 3.215, 18.336]]}, "structure_after_r2SCAN": {"cell_angstrom": [10.5, 10.5, 31.0], "elements": "Si Si O O O O O Si O O Si O O O Si O O O Si O O Si Si O O O O Si O O O O Si O Si O Si O Si O O O O O Si O Si Si Si O O Si Si O O O O O O Si O O O O O Si O Si Si O Si O O O O Hf O Hf Hf Hf O O O O O O Hf Hf Hf O O O Hf Hf Hf O O O O O Hf O O O O Hf Hf O O Hf O Hf O O O Hf Hf O O O Hf Hf O O Hf O Hf Hf O Hf O Hf O O O O O O O O O O O O O Tc O O Tc O P O O P O O O O O Tc O O O O O O P P O O O O O O O Tc", "tags": "00011101010000001100100100011011000111101101111110000000010110110001011022212212211211211212211211212222111122221212121212111122212211111111222211111111111111111111111111111111", "positions_angstrom": [[7.484, 8.54, 5.981], [7.099, 0.85, 5.969], [1.597, 6.34, 5.638], [5.477, 0.42, 11.645], [1.602, 6.003, 14.685], [8.342, 8.436, 16.288], [4.735, 9.194, 8.647], [1.876, 8.951, 11.415], [6.748, 2.186, 5.103], [0.336, 0.87, 10.792], [2.865, 2.581, 6.106], [6.34, 3.605, 7.213], [8.898, 7.745, 6.027], [1.711, 3.65, 5.669], [1.023, 4.974, 6.28], [5.766, 0.5, 6.869], [2.893, 4.951, 12.079], [8.072, 4.807, 11.718], [5.43, 6.338, 5.744], [4.28, 2.982, 5.466], [7.051, 2.426, 10.895], [6.027, 9.98, 8.119], [9.657, 0.68, 7.799], [9.899, 3.118, 11.181], [5.428, 6.012, 7.359], [2.886, 7.628, 7.595], [1.308, 4.886, 7.882], [3.978, 3.84, 11.608], [1.645, 6.203, 10.091], [9.919, 5.189, 6.088], [6.657, 0.34, 9.314], [0.235, 5.488, 12.153], [6.574, 5.019, 7.996], [10.076, 2.051, 8.594], [5.82, 3.424, 5.672], [1.649, 2.949, 9.891], [6.867, 0.807, 10.837], [3.674, 2.325, 12.199], [1.732, 6.037, 11.717], [6.456, 7.503, 5.315], [3.587, 1.131, 9.903], [9.805, 5.17, 9.722], [7.07, 8.876, 7.529], [2.083, 7.548, 12.234], [6.799, 4.038, 11.029], [6.58, 4.731, 9.574], [9.623, 4.698, 11.259], [3.883, 0.845, 11.492], [9.754, 10.187, 10.609], [3.097, 2.569, 7.705], [2.08, 8.963, 5.509], [1.762, 10.338, 6.34], [2.645, 7.499, 5.991], [8.332, 1.097, 6.989], [2.472, 10.2, 7.783], [7.482, 9.965, 5.169], [10.321, 6.966, 8.039], [2.459, 8.756, 9.932], [4.007, 6.961, 5.301], [0.567, 5.842, 8.96], [2.821, 10.189, 12.011], [2.395, 1.121, 5.585], [9.513, 10.049, 8.988], [4.019, 3.706, 9.973], [0.201, 0.15, 6.669], [9.241, 6.435, 6.918], [7.943, 5.784, 7.609], [0.212, 2.292, 10.074], [3.154, 8.936, 8.517], [0.198, 9.036, 11.315], [3.096, 2.564, 9.291], [5.884, 4.93, 5.017], [6.179, 4.474, 24.212], [6.182, 7.975, 24.206], [8.707, 0.981, 24.406], [2.957, 8.517, 21.474], [8.704, 7.979, 24.403], [4.923, 0.975, 25.789], [6.111, 0.861, 22.089], [10.173, 4.477, 25.801], [3.453, 7.972, 24.396], [7.431, 6.308, 22.538], [2.437, 1.936, 19.424], [0.932, 0.988, 24.208], [4.505, 10.055, 21.702], [2.371, 7.128, 19.929], [4.924, 4.473, 25.795], [8.342, 8.131, 18.642], [9.464, 4.51, 19.321], [6.213, 2.727, 26.169], [9.428, 4.264, 21.394], [0.928, 4.475, 24.218], [10.173, 7.978, 25.79], [0.674, 3.406, 22.122], [3.44, 5.599, 21.014], [3.773, 2.721, 26.224], [2.204, 9.918, 22.603], [10.778, 2.91, 19.03], [0.964, 9.73, 26.152], [0.86, 0.81, 17.345], [2.341, 9.726, 24.685], [0.931, 7.974, 24.208], [3.457, 0.978, 24.399], [3.774, 9.723, 26.21], [2.573, 6.517, 22.479], [2.891, 1.032, 21.422], [7.3, 4.436, 21.874], [7.474, 4.105, 19.83], [9.023, 6.233, 26.223], [10.176, 0.979, 25.793], [6.184, 0.985, 24.21], [2.337, 2.725, 24.698], [1.289, 10.159, 14.833], [6.212, 9.726, 26.157], [5.362, 4.648, 21.095], [7.589, 6.227, 24.695], [0.975, 7.332, 18.481], [8.704, 4.478, 24.415], [7.43, 5.123, 15.727], [3.774, 6.228, 26.221], [6.449, 7.97, 21.996], [7.592, 9.73, 24.693], [2.511, 2.648, 22.593], [3.65, 4.274, 19.17], [10.976, 0.66, 19.442], [7.249, 2.588, 22.524], [4.922, 7.972, 25.785], [2.336, 6.222, 24.697], [9.026, 9.728, 26.221], [5.585, 3.359, 19.438], [0.963, 6.23, 26.169], [7.589, 2.729, 24.7], [4.792, 1.988, 20.806], [2.881, 6.507, 17.282], [1.718, 4.411, 20.855], [2.09, 9.994, 20.129], [7.184, 0.534, 20.458], [2.325, 3.19, 17.034], [7.189, 9.721, 22.601], [9.026, 1.159, 19.006], [9.025, 2.728, 26.229], [6.212, 6.226, 26.161], [0.965, 2.725, 26.172], [3.453, 4.474, 24.412], [9.965, 7.324, 14.282], [1.942, 10.361, 16.358], [10.636, 6.868, 16.619], [5.808, 4.45, 17.598], [4.046, 7.491, 16.5], [7.156, 6.569, 17.812], [8.726, 4.127, 15.877], [3.587, 8.294, 15.105], [8.998, 4.219, 17.372], [6.486, 5.585, 16.892], [9.834, 4.989, 15.126], [7.229, 8.152, 13.756], [0.614, 1.559, 21.24], [8.278, 0.035, 11.281], [7.428, 9.938, 18.23], [8.617, 8.541, 14.602], [2.058, 8.833, 17.248], [9.659, 6.515, 19.17], [6.607, 1.843, 18.46], [10.259, 8.994, 18.863], [5.418, 6.348, 16.002], [7.461, 8.032, 20.31], [10.774, 6.273, 15.22], [7.547, 0.751, 19.0], [9.08, 10.085, 14.192], [4.678, 7.366, 21.245], [3.45, 0.577, 16.249], [4.766, 8.533, 17.592], [8.52, 2.846, 15.236], [5.497, 4.294, 11.972], [1.092, 5.099, 18.474], [2.023, 3.561, 18.626]]}, "run_times": ["melt and quench of 2 cells with the learned potential PET-MAD, 64 runs (176 atoms): 3,109 to 8,227 s each on 4 vCPUs (AMD EPYC, Intel Xeon).", "r²SCAN relaxation, 126 runs (176 atoms): 161 to 2,006 s each on 16 vCPUs (AMD EPYC, Intel Xeon).", "HSE06 single point, 3 runs (176 atoms): 823 to 1,023 s each on 16 vCPUs (AMD EPYC)."]}